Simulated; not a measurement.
{"formula": "MgAlSi", "space_group": "Pnma", "property": "phonon-limited electrical resistivity", "method": {"name": "Harmonic phonons and their coupling to the electrons by linear response in r²SCAN, without spin–orbit coupling, and then the Boltzmann equation, whose result our own script scales to the converged plasma energy", "program": "dft", "known_error": "In our tests it gave 0.35 to 1.6 times the measured resistivities of 37 compounds, and typically 0.85 times."}, "notes": ["The mesh of phonons stands for a supercell 11 Å wide. The electrons' smearing of 0.4 eV, with which the phonons were calculated, can hide a weak charge-density wave. For the sums over the Fermi surface, the phonons and their coupling were interpolated onto a much denser mesh.", "The resistivity that is given without an axis is the inverse of the conductivity's mean over directions, the mean free path is a mean too, and the plasma energy a root mean square.", "The mean free path isn't scaled to the converged plasma energy, and its convergence with the mesh for the Fermi surface wasn't checked. With an eighth of the points on the mesh for the Fermi surface, the resistivity comes out within 1%, and the wire's differs by under 1%. The full mesh's density of states is within 3% of the converged one. The phonons' own mesh wasn't refined. At q = (0, 0, 0.5), q = (0, 0.5, 0.5), q = (0.5, 0, 0.5) and q = (0.5, 0.5, 0.5) in the reciprocal axes of the cell that is given, where a distortion would double the primitive cell, the phonons are merely interpolated, so an instability there could be missed.", "In our tests on 20 superconductors, λ in r²SCAN was typically 1.5 times the value inferred from experiment."], "structure": {"cell": {"a": 6.566, "b": 3.998, "c": 8.003}, "sites": [["Mg", "4c", 0.038, 0.25, 0.1743], ["Al", "4c", 0.1392, 0.25, 0.5674], ["Si", "4c", 0.2586, 0.25, 0.8783]], "relaxed_in": "r²SCAN", "starting_structure": "a calculated one from the Materials Project"}, "values": {"resistivity_300K_microohm_cm": 12, "resistivity_by_axis_300K_microohm_cm": {"a": 36, "b": 8.1, "c": 11}, "resistivity_rise_300K_percent_per_K": 0.39, "resistivity_77K_microohm_cm": 1.4, "resistivity_of_8nm_wire_along_best_of_three_axes_300K_microohm_cm": 18, "current_weighted_mean_free_path_300K_nm": 13, "drude_lifetime_300K_fs": 12, "electronic_thermal_conductivity_by_wiedemann_franz_300K_W_per_m_K": 60, "plasma_energy_eV": 5.7, "plasma_energy_by_axis_eV": {"a": 3.3, "b": 7.0, "c": 6.2}, "root_mean_square_fermi_speed_1e6_m_per_s": 0.93, "states_of_both_spins_at_fermi_level_per_eV_per_atom": 0.25, "electron_phonon_coupling_lambda": 0.37, "transport_electron_phonon_coupling": 0.37, "phonon_energy_below_which_half_of_the_transport_coupling_lies_meV": 23, "phonon_energy_below_which_half_of_the_resistivity_at_77K_lies_meV": 16}, "ground_state": {"method": "r²SCAN", "program": "dft", "energy_above_hull_meV_per_atom": 77, "magnetic_order": "none"}, "notes_on_the_results": {"notes": ["In μΩ cm, the resistivity is 1207 times the transport coupling, λ_tr, over the square of the plasma energy in eV, times 0.92 for how fully 300 K excites the phonons, and times 0.99 for the rest: the current favours the states that scatter least, and the bands change within kT of the Fermi level. The rise with temperature and the value at 77 K are by Ziman's formula, which at 77 K lay 10 to 80% above the full Boltzmann equation in our tests.", "The wire is a square one along b, the best of three directions at right angles, whose walls scatter every electron diffusely. Wires in other directions may differ: in our two tests on cubic metals, they gave up to 7% more in NiAl, and about twice as much in ReO₃."]}, "run_times": {"this_property": ["r²SCAN single point, 2 runs (12 atoms): 4 s (54 k-points) and 9 s (420 k-points) on 4 vCPUs (AMD EPYC).", "r²SCAN relaxation (12 atoms, 200 k-points, 3 steps): 8 s on 16 vCPUs (AMD EPYC).", "r²SCAN DFPT electron–phonon coupling with its ground state, Boltzmann resistivity and Eliashberg equations (12 atoms, 216 k-points, 8-point q-mesh, 4,096-point fine k- and q-mesh): 52 min on 60 vCPUs (Intel Xeon).", "Together these used 52 vCPU-hours."]}}